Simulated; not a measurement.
{"formula": "BaLa2Mn2O7", "space_group": "I4/mmm", "property": "optical response and colour of a metal", "method": {"name": "r²SCAN+U (U = 1.7 eV on Mn)", "program": "dft", "known_error": "In our tests on 21 metals, its reflectance near 633 nm missed the measured one by 4 percentage points in the median, but by 19 to 28 in copper, TiN and AuAl₂, and in an earlier test by 38 in VN."}, "notes": ["The spectrum is that of independent particles, without local fields or spin–orbit coupling. The free electrons' damping isn't calculated, but taken as 0.1 eV. The transitions between bands are smeared by 0.1 eV, and their lifetimes, which would smooth peaks and dips, are left out.", "A reflectance is a flat surface's at normal incidence, and the colour is that of its mirror reflection in daylight. They and ε are means over polarisations. The film is free-standing and has that mean ε, and the sunlight is AM1.5G. The sphere is far smaller than the wavelength, and a value for a range is a mean over photon energy. The dip is the lowest clear local minimum from 390 to 750 nm, and its place is only rough.", "These are the figures of the magnetic order that is given, and can change much with that order. The plasma energy and colour can be far off if the moments are false. r²SCAN+U misplaces the f levels of La, so the transitions from or to them are unreliable.", "The lowest plasmon is taken as the first energy at which ε₁ rises through zero with an ε₂ under 2, or under 5 if that zero is sharp. The strongest peak of energy loss can lie far higher. Over 8 eV ε₁ often grazes zero, so the plasmon can be many eV wide, and another zero could have counted. Its energy hasn't been tested against measurement.", "The remaining notes are on the crystal's structure and ground state.", "r²SCAN+U can choose the wrong magnetic order, or give one to a crystal that really has none."], "caution": "The crystal's structure or ground state is in some doubt; see the notes after the results.", "structure": {"cell": {"a": 3.94, "c": 20.73}, "sites": [["Ba", "2a", 0, 0, 0], ["La", "4e", 0, 0, 0.1818], ["Mn", "4e", 0, 0, 0.4022], ["O", "2b", 0, 0, 0.5], ["O", "4e", 0, 0, 0.295], ["O", "8g", 0, 0.5, 0.1055]], "relaxed_in": "r²SCAN+U (U = 1.7 eV on Mn)", "starting_structure": "a guess, made by putting other elements into another crystal's structure, and relaxing or resizing it with learned potentials"}, "values": {"unscreened_plasma_energy_of_free_electrons_eV": 2.23, "least_unscreened_plasma_energy_over_polarisations_eV": 0.27, "polarisation_of_plasmon_and_onset": "across c", "lowest_plasmon_eV": 11.69, "interband_onset_eV": null, "reflectance_percent": {"450 nm": 9, "550 nm": 9, "633 nm": 15, "650 nm": 16}, "permittivity_at_633_nm": {"ε1": 1.2, "ε2": 2.3}, "dip_in_reflectance": {"wavelength_nm": 580, "reflectance_percent": 7}, "interband_ε2": {"0.5 eV": 3.3, "0.75 eV": 4.2, "1 eV": 2.4, "1.25 eV": 6.4, "1.5 eV": 5.7, "2 eV": 1.9, "3 eV": 0.87, "5 eV": 1.5}, "colour_CIELAB": {"L*": 36, "a*": 6, "b*": 0, "C*": 6}, "sunlight_absorbed_by_an_opaque_piece_percent": 76, "daylight_through_a_10_nm_film_percent": 84, "width_of_hyperbolic_range_eV": 0.63, "absorption_of_a_small_sphere_in_water_um2_per_um3": {"400 to 700 nm": 9.3, "700 to 1350 nm": 16}, "mean_interband_ε2_from_800_to_2500_nm": 4.9}, "ground_state": {"method": "r²SCAN+U", "program": "dft", "energy_above_hull_meV_per_atom": 2, "magnetic_order": "ferromagnetic", "kind_of_order_is_decided_in_this_method": false}, "notes_on_the_results": {"notes": ["The free electrons' plasma energy is 2.23 eV (2.7 across c and 0.3 along c). The plasmon is given for light polarised across c, where the crystal conducts best. That polarisation's ε₁ first rises through zero at 1.14 eV, but with an ε₂ of 2.7 that is too damped to count as a plasmon. With such a loss a zero counts only if its width is under a fifth of its energy, and this one's width is 0.51 eV. The lowest zero that is sharp, or has little loss, is the plasmon at 11.69 eV. By axis, the lowest plasmons are: none under 8 eV (a zero at 1.14 eV is too damped) across c and 1.75 eV along c.", "Up to 8 eV, the mean ε₂ of the transitions between bands has local peaks of 4.2 at 0.7 eV, 10 at 1.4 eV and 4.8 at 5.9 eV. For light polarised across c, the ε₂ of the transitions between bands is already over 1 at 0.3 eV, the lowest energy that is looked at, so no onset is given. But it falls under 1 higher up. Counting only energies below 5 eV, it stays there longest from 2.10 eV, and that stretch ends at 4.91 eV. A clear window, in which it stays under 1 just above the plasmon, is looked for only where the plasmon lies under 5 eV.", "At 633 nm, depending on the polarisation, it reflects 17% across c and 11% along c, a contrast of 6 points.", "Between 0.5 and 5 eV, a small sphere of it in water absorbs with its most prominent peak at 1.64 eV, where its cross-section for each volume is 27 μm² per μm³ and ε is −2.7 + 3.0i for the polarisation that absorbs most. The sphere's plasmon needs ε₁ near −3.5 and a small ε₂.", "From 0.3 eV, the lowest energy that is looked at, to 0.93 eV the crystal is hyperbolic: ε₁ is negative for one polarisation and positive for another, and in both larger in size than ε₂. The loss matters least at 0.34 eV, where ε is −50 + 21i across c and 12 + 0.95i along c. Its upper end is set by the negative ε₁, and just beyond it ε is −3.1 + 3.1i across c.", "The remaining notes are on the crystal's structure and ground state.", "The magnetic order is undecided, since the lowest states are too close to rank with confidence.", "The Mn ions lie on a symmetry axis and, by a rough count from the net moment, may have their d level partly filled, and no run started from a Jahn–Teller distortion that alternates from ion to ion. So r²SCAN+U could have missed a gap that needs such a distortion, or an order of the orbitals or charges.", "The crystal comes out as a metal with its U, which suits insulators: a U favours moments, and an order of charges or orbitals that would open a gap can be missed."]}, "run_times": {"this_property": ["r²SCAN+U single point with independent-particle optics (12 atoms, 784 k-points, 90 empty bands, spin-polarised): 37 min on 16 vCPUs (AMD EPYC)."]}}